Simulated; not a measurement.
{"step": "Al(N(CH3)2)2F* → Al(N(CH3)2)2* + F*", "face": "IrAl(110)", "about": "Part of a network of reactions for the thermal atomic layer deposition of IrAl on itself. The slab was cut from the crystal at rev-vdW-DF2's lattice (a = 3.006 Å), and is 6.5 Å thick, with its lowest 50% of atoms held and Al and Ir outermost. In rev-vdW-DF2 it had the lowest surface energy, by only 1 to 3%, of 8 endings of 5 low-index faces that aren't polar, each in its smallest cell, at chemical potentials midway between those of the film's equilibria with its two neighbouring solids. In rev-vdW-DF2's tests of this slab with Cl, CO and an adatom, a finer k-mesh than the energies' moved an energy of adsorption by up to 0.04 eV (2.2%), a wider cell (where the site was the same) by 0.02 eV (1.0%), and more held layers by 0.08 eV (4.1%), where the percentages are of those energies' mean size.", "method": "Plane-wave PAW DFT in our DFT code. rev-vdW-DF2 made the structures and vibrations, from starts that learned potentials proposed, and r²SCAN+rVV10, optB88-vdW and RPBE are single points on those structures. optB88-vdW is close kin to rev-vdW-DF2, so their agreement shows little, and RPBE has no dispersion, so it binds large fragments too weakly. A star marks what is adsorbed. Each fragment is alone in its cell on a clean face, where a film that grows is crowded and rough. Energies are electronic, with no zero-point energy unless they say so. The slab is Al32Ir32, with its lowest 32 atoms held, in a cell of 1.02 nm² by 25 Å, with a dipole correction. Its k-mesh is 2×2 shifted for structures and 3×3 for energies, which are extrapolated from a Gaussian smearing of 0.2 eV. Each energy had a search for lower electronic states. rev-vdW-DF2's also tested for a magnet, and the other methods have spin only where it found one. Wavenumbers are with the slab held still, so by the reduced mass the stretch of a bond to one of its atoms is too low, by up to about half where that atom is much the lighter. Reactants and products are each at their lowest found, and apart, from runs that aren't among those timed here. Free molecules and solids were relaxed in rev-vdW-DF2 too, in cells and meshes of their own, and each method has one cutoff for them and the slab. Atoms count as bonded within 1.22 times the sum of their covalent radii plus 0.1 Å, and hollows of different stacking aren't told apart.", "search": "The learned potential PET-MAD began 18 scans and 40 guesses with the bonds half made, and refined the lowest, which it also tried at 24 other places. Another learned potential climbed from 32 copies of the lowest tops. DFT tried 5 of the lowest paths, and a lower one may exist. Moves between sites and conformers are taken to be faster than the step. One calculator jumped between all these structures, which is the likely cause of any warning on its trajectory's energy.", "known_errors": ["Against 15 barriers of small molecules on Ru, Rh, Ir and NiAl, derived from measurements (three are those of functionals that match molecular beams, one of them RPBE), the mean absolute error was 0.41 eV (46% of the mean size) in rev-vdW-DF2, 0.50 (55%) in r²SCAN+rVV10, 0.35 (39%) in optB88-vdW and 0.16 (18%) in RPBE. On average rev-vdW-DF2 put the 7 from the gas 0.56 eV (77%) too low, the 5 splittings on the surface 0.29 eV (31%) too low and the 3 recombinations 0.28 eV (22%) too high. In rev-vdW-DF2, 29 differences between them of over 0.2 eV (0.87 on average) were 58% off, and 86% had the right sign. So rev-vdW-DF2 missed our pass mark (0.2 eV and 25%, with differences under 50% off and 85% right in sign). RPBE met it. Trends between faces are barely tested. No measured case had a halogen, a precursor or a large ligand, or was on Mo or a silicide.", "In all 26 whole reactions that were checked against tabulated enthalpies (of metal halides, carbonyls and RuO₄), all four methods put the way from the gaseous precursor to the film too far uphill, by a mean 1.6 to 1.9 eV a molecule (47% to 57% of the mean size). Their spread doesn't show this error, and how it's shared among the steps is unknown.", "A random 162 steps were searched again on PET-MAD alone, about three times as hard and from another seed. In rev-vdW-DF2 its top was over 0.1 eV lower (about 14% of a typical barrier) in 24, and that much higher in 11. Only 10 of the lower ones were converged saddles that lead to the products, and those were at most 0.5 eV lower.", "As a test of the program alone, VASP made r²SCAN+rVV10 single points on the same structures for 1099 steps of smaller fragments without spin. Its barriers differed from our DFT code's by a mean 0.004 eV (0.6% of their mean size), and by at most 0.03."], "outcome": "The top is a saddle that was converged on DFT's forces, with a negative curvature along its mode. DFT relaxations from its two sides gave the structures before and after it. Those could stop at 0.05 eV/Å, so either may be a shelf and no true minimum.", "top_above_the_reactants_eV": {"rev-vdW-DF2": 1.1, "r²SCAN+rVV10": 1.16, "optB88-vdW": 1.13, "RPBE": 0.87, "range": "0.29 eV, 27% of their mean size (0.06 eV without RPBE)"}, "top_above_the_free_molecule_eV": {"rev-vdW-DF2": -1.88, "r²SCAN+rVV10": -2.05, "optB88-vdW": -2.01, "RPBE": -0.55, "range": "1.50 eV, 92% of their mean size (0.17 eV without RPBE)", "signs": "agree"}, "reaction_energy_eV": {"rev-vdW-DF2": 0.83, "r²SCAN+rVV10": 0.93, "optB88-vdW": 0.86, "RPBE": 0.72, "range": "0.21 eV, 25% of their mean size (0.10 eV without RPBE)", "signs": "agree"}, "rates": {"about": "By transition-state theory, at kT/h over the highest in free energy of the top and the two sides, with no tunnelling, diffusion or count of equivalent paths. Where two fragments meet, a constant is per site, and is to be multiplied by both coverages. The adsorbate's atoms vibrate harmonically on a rigid slab, with imaginary modes and those under 50 cm⁻¹ raised to that, which understates the entropy of what is loosely bound.", "°C": [200, 300, 400], "forward": {"rev-vdW-DF2_zero_point_change_to_the_top_eV": -0.05, "rev-vdW-DF2_prefactor_over_the_top_at_300_°C_per_s": "3.5e+13", "log10_rate_constant_per_s": {"rev-vdW-DF2": [2.3, 4.3, 5.7], "r²SCAN+rVV10": [1.6, 3.7, 5.2], "optB88-vdW": [2.0, 4.0, 5.5], "RPBE": [4.7, 6.3, 7.4], "range": [3.1, 2.6, 2.2], "range_without_RPBE": [0.7, 0.6, 0.5]}}, "backward": {"rev-vdW-DF2_zero_point_change_to_the_top_eV": -0.01, "rev-vdW-DF2_prefactor_over_the_top_at_300_°C_per_s": "9.2e+12", "log10_rate_constant_per_s": {"rev-vdW-DF2": [10.3, 10.8, 11.1], "r²SCAN+rVV10": [10.6, 11.0, 11.3], "optB88-vdW": [10.2, 10.7, 11.1], "RPBE": [11.5, 11.8, 12.0], "range": [1.3, 1.1, 0.9], "range_without_RPBE": [0.4, 0.3, 0.2]}}, "from_the_gas": {"about": "Of an ideal gas that is trapped at every collision, and then either leaves or takes this step, on 15 sites a nm².", "collisions_per_site_and_s_at_10_Pa": [7000.0, 6300.0, 5800.0], "log10_chance_per_collision": {"rev-vdW-DF2": [0.0, 0.0, 0.0], "r²SCAN+rVV10": [0.0, 0.0, 0.0], "optB88-vdW": [0.0, 0.0, 0.0], "RPBE": [-1.0, -1.8, -2.3], "range": [1.0, 1.8, 2.3], "range_without_RPBE": [0.0, 0.0, 0.0]}}}, "in_rev-vdW-DF2": {"apart": {"Al(N(CH3)2)2F*": "Al to 2 Al and 1 Ir; N to 1 Al (×2)", "Al(N(CH3)2)2*": "Al to 2 Al and 2 Ir; N to 1 Al (×2)", "F*": "F to 1 Al"}, "along_the_path": {"before": {"eV_against_the_top_on_the_structures_mesh": -0.69, "parting_Al1–F20_Å": 1.84, "bonded": "Al to 2 Al and 1 Ir; N to 1 Al; F to 1 Al"}, "top": {"eV_against_the_top_on_the_structures_mesh": 0.0, "parting_Al1–F20_Å": 3.38, "bonded": "Al to 1 Al and 2 Ir; N to 1 Al; F to 1 Al"}, "after": {"eV_against_the_top_on_the_structures_mesh": -0.03, "parting_Al1–F20_Å": 4.12, "bonded": "Al to 2 Al and 2 Ir; N to 1 Al; F to 1 Al"}}, "at_the_top": {"bonds_to_the_slab_Å": {"Al1–Ir(s)": [2.44, 3.01], "Al1–Al(s)": [2.74], "N15–Al(s)": [2.06], "F20–Al(s)": [1.72]}, "own_bonds_Å": {"Al1–N6": 1.8, "C2–N6": 1.45, "N6–C7": 1.45, "Al1–N15": 1.94, "C11–N15": 1.49, "N15–C16": 1.48}, "bader_charge_e": -0.33, "bader_charges_e": {"Al1": 2.16, "C2": 0.35, "N6": -1.39, "C7": 0.34, "C11": 0.28, "N15": -1.5, "C16": 0.27, "F20": -0.9}, "work_function_eV": {"clean": 5.22, "with_it": 4.61}, "d_band_centre_of_the_bonded_atoms_when_clean_eV": -1.69, "largest_move_of_a_slab_atom_Å": 0.44, "wavenumbers_cm-1": "36i 57 61 81 90 103 125 166 174 178 194 200 217 236 247 271 277 297 372 396 457 518 522 633 887 965 1013 1044 1071 1078 1086 1116 1136 1148 1210 1243 1383 1392 1408 1415 1419 1424 1430 1436 1442 1451 1455 1463 2859 2870 2886 2894 2903 2905 2951 2952 2956 2980 3024 3057", "structure_Å": "Al1 0.00 0.00 2.05; C2 0.35 -0.54 4.84; H3 0.15 -1.54 5.29; H4 -0.57 0.04 4.88; H5 1.09 -0.04 5.50; N6 0.86 -0.65 3.49; C7 2.15 -1.32 3.46; H8 2.07 -2.37 3.81; H9 2.89 -0.81 4.11; H10 2.57 -1.35 2.44; C11 -2.26 1.68 3.17; H12 -1.70 2.56 2.84; H13 -3.34 1.86 3.03; H14 -2.07 1.53 4.25; N15 -1.85 0.47 2.41; C16 -2.62 -0.67 2.95; H17 -2.50 -0.73 4.05; H18 -3.70 -0.55 2.73; H19 -2.28 -1.63 2.52; F20 0.07 3.38 2.13; Al(s) -2.04 0.73 0.37; Ir(s) 0.66 0.72 -0.19; Ir(s) -1.03 -1.72 -0.21; Al(s) -0.13 3.14 0.44"}}, "notes": ["No barrier was sought between the gas and its adsorbed state."], "run_times": ["a search for a fragment's poses with the learned potential PET-MAD (84 atoms): 593 s on 16 vCPUs (Intel Xeon).", "a search for a step's saddles with the learned potential PET-MAD (84 atoms): 2,200 s on 16 vCPUs (Intel Xeon).", "rev-vdW-DF2 search for a saddle and its ends in our DFT code, with the learned potential PET-MAD choosing the steps, 2 runs (84 atoms): 739 to 1,600 s each on 16 vCPUs (AMD EPYC, Intel Xeon).", "rev-vdW-DF2 relaxation of a slab in our DFT code (64 atoms): 18 s on 16 vCPUs (AMD EPYC).", "rev-vdW-DF2 single point on a slab in our DFT code, with a search for lower electronic states, 3 runs (64 to 84 atoms): 13 to 182 s each on 16 vCPUs (AMD EPYC).", "r²SCAN+rVV10 single point on a slab in our DFT code, with a search for lower electronic states, 2 runs (64 to 84 atoms): 79 to 126 s each on 16 vCPUs (AMD EPYC).", "optB88-vdW single point on a slab in our DFT code, with a search for lower electronic states, 2 runs (64 to 84 atoms): 30 to 33 s each on 16 vCPUs (AMD EPYC).", "RPBE single point on a slab in our DFT code, with a search for lower electronic states, 2 runs (64 to 84 atoms): 19 to 37 s each on 16 vCPUs (AMD EPYC).", "searches for saddles and their ends with a learned potential, and not DFT (84 atoms): 31 s on one shared H100.", "rev-vdW-DF2 force constants of an adsorbate by finite differences in our DFT code, 4 runs (84 atoms): 309 to 528 s each on 16 vCPUs (AMD EPYC, Intel Xeon)."]}